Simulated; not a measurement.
{"formula": "AgF", "space_group": "Fm-3m", "property": "relaxed structure and ground state", "method": {"name": "r²SCAN-L", "program": "VASP 6.6.1", "in_general": "The crystal is relaxed with density functional theory in VASP, a plane-wave PAW code, using r²SCAN-L, a meta-GGA functional that takes the density's Laplacian in place of the orbitals' kinetic energy, with spin. DFT starts from a learned potential's guess (PET-MAD or PET-OMat) where that lies near the starting structure, and from the starting structure too where the guess goes far. A few collinear magnetic orders are tried wherever a moment survives, and the relaxation keeps the starting symmetry unless such an order lowers it. All this is at 0 K, for perfectly ordered crystals, without zero-point energy, spin–orbit coupling, a Hubbard U or long-range dispersion forces. VASP gives the energies, forces and stresses, and our own optimiser moves the atoms and the cell, with the stress corrected for the finite cutoff. With moments it converges badly in VASP at these settings. In our tests on 16 small magnets a tenth of its runs failed, and only four crystals had a result after four or more hours on 16 CPUs. Four elements that it doesn't take here converged in it to energies that seem too low by over 0.1 eV per atom, and a compound could do the same.", "caveats": ["In our tests this functional took one or more elements, which it isn't run on, to energies that seem too low by over 0.1 eV per atom. A compound could do the same."]}, "values": {"volume_Å3_per_atom": 15.14, "density_g_per_cm3": 6.96, "formation_energy_eV_per_atom": -1.101, "band_gap_eV": 0.0, "magnetic_order": "none"}, "structure": {"cell": {"a": 4.948}, "sites": [["Ag", "4a", 0, 0, 0], ["F", "4b", 0.5, 0.5, 0.5]], "relaxed_in": "r²SCAN-L", "starting_structure": "a measured one from the Crystallography Open Database", "before_relaxation": {"space_group": "Fm-3m", "cell": {"a": 4.92}, "sites": [["Ag", "4a", 0, 0, 0], ["F", "4b", 0.5, 0.5, 0.5]]}}, "measured": ["Measured at an unlisted temperature: a = 4.920 Å (Wyckoff, Crystal Structures, volume 1, 1963; COD 9008598). The relaxed volume is 1.7% larger."], "notes_on_the_results": {"notes": ["Relaxed AgF: space group Fm-3m, 2 atoms in the primitive cell, 15.14 Å³ per atom, 6.96 g/cm³", "Neighbours: Ag has 6 F at 2.47 Å [AgF₆ octahedron]. F has 6 Ag at 2.47 Å. The shortest Ag–Ag distance is 3.50 Å.", "Formation energy: −1.101 eV per atom, from fcc Ag (space group Fm-3m) and F₂ molecules.", "Magnetism: no moments. No lower state came from starting with parallel or opposed spins.", "Band gap (r²SCAN-L): none, as the valence and conduction bands overlap, by at least 0.18 eV. The density of states at the Fermi level, averaged over about 0.1 eV, is 0.11 per eV per atom."]}, "run_times": {"this_calculation": ["VASP, r²SCAN-L single point, 6 runs (light settings): from 24 s (2 atoms, 8×8×8 k-mesh) to 68 s (4 atoms, 256 k-points, spin-polarised) on 4 vCPUs (AMD EPYC), summing to 3.9 min.", "The learned potential PET-OMat, finite-difference Hessian to precondition DFT's relaxation, 3 runs (2 atoms): 10 to 14 s each on 4 vCPUs (AMD EPYC), summing to 37 s.", "VASP, r²SCAN-L relaxation, 3 runs (2 atoms, 3 steps): from 70 s (12×12×12 k-mesh) to 2.3 min (15×15×15 k-mesh) on 4 vCPUs (AMD EPYC), summing to 4.8 min.", "VASP, r²SCAN-L single point with band energies (2 atoms, 11×11×11 k-mesh, bands at 520 k-points): 92 s on 4 vCPUs (AMD EPYC).", "Together these used 43 vCPU-minutes."]}}